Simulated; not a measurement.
{"formula": "Sc2PtAl3", "space_group": "R-3m", "property": "optical response and colour of a metal", "method": {"name": "r²SCAN", "program": "dft", "known_error": "In our tests on 21 metals, its reflectance near 633 nm missed the measured one by 4 percentage points in the median, but by 19 to 28 in copper, TiN and AuAl₂, and in an earlier test by 38 in VN."}, "notes": ["The spectrum is that of independent particles, without local fields or spin–orbit coupling. The free electrons' damping isn't calculated, but taken as 0.1 eV. The transitions between bands are smeared by 0.1 eV, and their lifetimes, which would smooth peaks and dips, are left out.", "A reflectance is a flat surface's at normal incidence, and the colour is that of its mirror reflection in daylight. They and ε are means over polarisations. The film is free-standing and has that mean ε, and the sunlight is AM1.5G. The sphere is far smaller than the wavelength, and a value for a range is a mean over photon energy.", "The lowest plasmon is taken as the first energy at which ε₁ rises through zero with an ε₂ under 2, or under 5 if that zero is sharp. The strongest peak of energy loss can lie far higher. Over 8 eV ε₁ often grazes zero, so the plasmon can be many eV wide, and another zero could have counted. Its energy hasn't been tested against measurement."], "caution": "The crystal's structure or ground state is in some doubt; see the notes after the results.", "structure": {"cell": {"a": 5.311, "c": 12.735}, "sites": [["Sc", "6c", 0, 0, 0.3742], ["Pt", "3a", 0, 0, 0], ["Al", "9d", 0.5, 0, 0.5]], "relaxed_in": "r²SCAN", "starting_structure": "a calculated one from the Alexandria database"}, "values": {"unscreened_plasma_energy_of_free_electrons_eV": 4.36, "least_unscreened_plasma_energy_over_polarisations_eV": 4.12, "polarisation_of_plasmon_and_onset": "along c", "lowest_plasmon_eV": 16.35, "interband_onset_eV": null, "reflectance_percent": {"450 nm": 46, "550 nm": 57, "633 nm": 60, "650 nm": 59}, "permittivity_at_633_nm": {"ε1": -6.5, "ε2": 18}, "interband_ε2": {"0.5 eV": 77, "0.75 eV": 48, "1 eV": 33, "1.25 eV": 22, "1.5 eV": 24, "2 eV": 17, "3 eV": 8.7, "5 eV": 13}, "plasmonic_quality_−ε1/ε2_at_633_nm": 0.37, "colour_CIELAB": {"L*": 80, "a*": -1, "b*": 10, "C*": 10}, "sunlight_absorbed_by_an_opaque_piece_percent": 39, "daylight_through_a_10_nm_film_percent": 30, "width_of_hyperbolic_range_eV": 0.0, "absorption_of_a_small_sphere_in_water_um2_per_um3": {"400 to 700 nm": 23, "700 to 1350 nm": 5.6}, "mean_interband_ε2_from_800_to_2500_nm": 37}, "ground_state": {"method": "r²SCAN", "program": "dft", "energy_above_hull_meV_per_atom": 18, "magnetic_order": "none", "kind_of_order_is_decided_in_this_method": false}, "notes_on_the_results": {"notes": ["The free electrons' plasma energy is 4.36 eV (4.1 across c and 4.8 along c). The plasmon is given for light polarised along c, where the crystal conducts best. That polarisation's ε₁ first rises through zero at 3.63 eV, but with an ε₂ of 8.1 that is too damped to count as a plasmon. The lowest zero that is sharp, or has little loss, is the plasmon at 16.35 eV.", "Up to 8 eV, the mean ε₂ of the transitions between bands has a local peak of 13 at 5.1 eV. For light polarised along c, the ε₂ of the transitions between bands is already over 1 at 0.3 eV, the lowest energy that is looked at, so no onset is given. A clear window, in which it stays under 1 just above the plasmon, is looked for only where the plasmon lies under 5 eV.", "At 633 nm, depending on the polarisation, it reflects 62% across c and 55% along c, a contrast of 7 points.", "The absorption of a small sphere of it in water has no strong, clear peak between 0.5 and 5 eV. The sphere's plasmon needs ε₁ near −3.5 and a small ε₂.", "From 2.99 eV to 3.63 eV, ε₁ is negative for one polarisation and positive for another, and that is the widest of several such stretches. But to count as hyperbolic it has to be larger in size than ε₂ in both, and no such range is 0.05 eV wide. Within that stretch it comes nearest at 3.28 eV, where ε is 1.9 + 6.9i across c and −2.5 + 9.7i along c.", "The remaining notes are on the crystal's structure and ground state.", "The crystal lies 18 meV per atom above another structure of this formula, one from OQMD in space group P6_3/mmc.", "The magnetic order is undecided, since the lowest states are too close to rank with confidence."]}, "run_times": {"this_property": ["r²SCAN single point with independent-particle optics (6 atoms, 676 k-points, 338-point k-mesh for the optics, 74 bands, k·p interpolation between the k-points): 49 s on 4 vCPUs (Intel Xeon)."]}}